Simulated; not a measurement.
{"formula": "Mn5FeGe3", "space_group": "P6_3/mcm", "property": "electric field gradients and quadrupole couplings", "method": {"name": "r²SCAN", "program": "dft", "known_error": "In our tests on 74 crystals, none a known magnet or with a U, 83 quadrupole couplings lay typically 10% from the measured ones, but small ones can be far off, and in four salts with nearly degenerate d orbitals Fe's Mössbauer splittings were mostly 1.6 to 3 times too large."}, "notes": ["The gradients are for atoms at rest. Vzz is the tensor's principal value of largest size. A coupling is the size of eQVzz/h, for the isotope's tabulated quadrupole moment Q (Stone, IAEA, INDC(NDS)-0833, 2021). A site's number counts its element's sites in the structure's order.", "The remaining notes are on the crystal's structure and ground state.", "r²SCAN puts the magnetic metals Cr, Fe and Co too low in energy beside many of their compounds, so one that has been made can seem unstable, most of all where that element is among its competing phases.", "r²SCAN can give a metal moments that are too large, or that the real one lacks, and can choose the wrong order.", "r²SCAN's large moments on Mn made several metals' volumes over 5% too large in our tests."], "caution": "Some of these results are doubtful; see the notes after them.", "structure": {"cell": {"a": 7.381, "c": 5.276}, "sites": [["Mn", "4d", "1/3", "2/3", 0], ["Mn", "6g", 0.3006, 0, 0.25], ["Fe", "2b", 0, 0, 0], ["Ge", "6g", 0.642, 0, 0.25]], "relaxed_in": "r²SCAN", "starting_structure": "a calculated one from the Alexandria database"}, "values": {"sites": {"Mn1": {"Vzz_1e21_V_per_m2": -2.27, "asymmetry": 0.76, "Vzz_axis": "along c (towards a neighbouring Mn)", "isotope": "55Mn", "quadrupole_coupling_size_MHz": 18.1, "highest_NQR_line_MHz": 4.99}, "Mn2": {"Vzz_1e21_V_per_m2": 3.33, "asymmetry": 0.38, "Vzz_axis": "along c (towards a neighbouring Ge)", "isotope": "55Mn", "quadrupole_coupling_size_MHz": 26.6, "highest_NQR_line_MHz": 7.76}, "Fe": {"Vzz_1e21_V_per_m2": -3.6, "asymmetry": 0.75}, "Ge": {"Vzz_1e21_V_per_m2": 5.9, "asymmetry": 0.66, "isotope": "73Ge", "quadrupole_coupling_size_MHz": 28.0, "highest_NQR_line_MHz": 4.5}}}, "ground_state": {"method": "r²SCAN", "program": "dft", "energy_above_hull_meV_per_atom": 69, "magnetic_order": "antiferromagnetic", "kind_of_order_is_decided_in_this_method": false}, "notes_on_the_results": {"notes": ["By Löwdin's projections, Mn1's d orbitals hold 5.74 electrons, and dxy + dx²−y² − (dxz + dyz)/2 − dz² is −0.09, with z along the axis of Vzz; Mn2's d orbitals hold 5.80 electrons, and dxy + dx²−y² − (dxz + dyz)/2 − dz² is +0.09, with z along the axis of Vzz. These counts move charge from anions to cations, so they compare only between sites with like neighbours, and to about 0.03 electron. A positive imbalance makes Vzz more positive, but uneven p orbitals, which aren't counted, often outweigh it.", "At Fe and Ge, a coarser mesh of k-points may change the gradient by up to a quarter, or by 0.04 × 10²¹ V/m² where it is small.", "The gradients are those of the magnetic state, whose order, uneven filling of the orbitals or slight distortion can give a site a gradient or an asymmetry that the structure's symmetry forbids. Where it makes a site's atoms differ, the largest is given. Vzz runs from +3.19 to +3.33 at Mn2 and from +5.13 to +5.90 at Ge. An NQR line leaves out the hyperfine field of that order, which would split it.", "The remaining notes are on the crystal's structure and ground state.", "The magnetic order is undecided, since the lowest states are too close to rank with confidence.", "In its magnetic order, a distortion strains the crystal by up to 0.5% and shifts atoms by up to 0.04 Å, which is averaged out in the structure that is given."]}, "run_times": {"this_property": ["r²SCAN single point with electric field gradients, 2 runs (36 atoms, spin-polarised): 87 s (120 k-points) and 2.0 min (210 k-points) on 16 vCPUs (AMD EPYC).", "r²SCAN single point (36 atoms, 240 k-points, spin-polarised): 3.8 min on 16 vCPUs (AMD EPYC).", "Together these used 1.9 vCPU-hours."]}}